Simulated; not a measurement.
{"formula": "Ta3Se4S2", "space_group": "P3m1", "property": "plasma frequency and Fermi velocity", "method": {"name": "r²SCAN+rVV10", "program": "The DFT code and BoltzTraP2 26.3.1", "known_error": "In our tests on 28 metals, its plasma frequencies missed the measured ones by 13% in the median and were mostly too high, most of all in the magnets Fe and FeSn, at 1.7 and 2.6 times the measured."}, "notes": ["BoltzTraP2 interpolated the bands from 347 irreducible k-points. The sums over the Fermi surface are at 300 K, without spin–orbit coupling. The plasma frequency is Drude's, unscreened. All electrons are taken to have one mean free path λ, which isn't calculated. Correlations that make electrons heavier are left out.", "These are the figures of the magnetic order that is given, and can change much with that order.", "The remaining notes are on the crystal's structure and ground state.", "The magnetic orders were compared without spin–orbit coupling, which is strong on Ta, and can change which is lowest.", "r²SCAN+rVV10 can give a metal moments that are too large, or that the real one lacks, and can choose the wrong order."], "caution": "The crystal's structure or ground state is in some doubt; see the notes after the results.", "structure": {"cell": {"a": 3.409, "c": 19.702}, "sites": [["Ta", "1a", 0, 0, 0], ["Ta", "1a", 0, 0, 0.3467], ["Ta", "1b", "1/3", "2/3", 0.6676], ["Se", "1a", 0, 0, 0.5823], ["Se", "1a", 0, 0, 0.753], ["Se", "1b", "1/3", "2/3", 0.0853], ["Se", "1b", "1/3", "2/3", 0.9146], ["S", "1b", "1/3", "2/3", 0.269], ["S", "1b", "1/3", "2/3", 0.4245]], "relaxed_in": "r²SCAN+rVV10", "starting_structure": "a calculated one from the Alexandria database"}, "values": {"plasma_frequency_eV": 1.97, "rms_fermi_velocity_1e5_m_per_s": 2.68, "resistivity_times_mean_free_path_1e-16_ohm_m2": 37.3, "lowest_plasma_frequency_eV": 1.09, "highest_plasma_frequency_eV": 2.29, "resistivity_times_mean_free_path_along_best_axis_1e-16_ohm_m2": 28.1, "resistivity_times_mean_free_path_along_worst_axis_1e-16_ohm_m2": 110, "spin_polarisation_of_current_percent": 16}, "ground_state": {"method": "r²SCAN+rVV10", "program": "dft", "energy_above_hull_meV_per_atom": 21, "magnetic_order": "ferromagnetic", "kind_of_order_is_decided_in_this_method": false}, "notes_on_the_results": {"notes": ["The plasma frequency is 2.29 eV in the ab plane and 1.09 along c, with a root mean square of 1.97.", "The resistivity times λ is 28.1 × 10⁻¹⁶ Ω m² in the ab plane and 110 along c, with a harmonic mean of 37.3.", "The mean plasma frequency is 1.50 eV for the majority spin and 1.28 eV for the minority spin, which add in squares. In these sums the two spins have 0.14 and 0.32 states per eV and atom, with root-mean-square velocities of 3.69 and 2.08 × 10⁵ m/s. With one relaxation time, the current's spin polarisation is 16%, in favour of the majority spin.", "The remaining notes are on the crystal's structure and ground state.", "The magnetic order is undecided, since the lowest states are too close to rank with confidence."]}, "run_times": {"this_property": ["r²SCAN+rVV10 single point with band energies, 5 runs (9 atoms, 450 k-points, spin-polarised): from 21 s (bands at 48 k-points) to 51 s (bands at 320 k-points) on 16 vCPUs (AMD EPYC), summing to 3.2 min.", "BoltzTraP2, band interpolation and Boltzmann transport, 3 runs (9 atoms, 6 bands): from 4 s (48 irreducible k-points) to 5 s (347 irreducible k-points) on 4 vCPUs (AMD EPYC), summing to 13 s.", "Together these used 53 vCPU-minutes."]}}